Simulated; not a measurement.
{"material": "amorphous Nb₀.₈Ti₀.₂O₁.₄₆N₀.₆₃ on 4H-SiC", "family": "amorphous insulators on GaN and silicon carbide", "design": {"channel": "4H-SiC", "host": "Nb", "guest": "Ti", "share": 0.2, "nitrogen": 0.3}, "what": "one periodic stack of amorphous Nb₀.₈Ti₀.₂O₁.₄₆N₀.₆₃ and 4H-SiC(0001), with two interfaces", "formula": "Nb24Ti6C120H24N22O51Si120", "method": "Quenched from the melt with the learned potential PET-MAD, and partly relaxed in r²SCAN with the channel's inner planes held. The barriers use this stack's line-up, HSE06 edges for the channel, and dielectric-dependent PBE0 edges for the vibrating glass. The channel is two mirrored halves, whose backs are capped with hydrogen and face each other across a gap.", "check_against_measurements": {"summary": "Barriers for holes were compared with 18 photoemission values from three groups, mostly of simple oxides on GaN. A change of insulator within one group's values was 0.63 eV off, against 1.03 eV for predicting no change, but among the metal oxides alone it was hardly better than predicting no change. Barriers for electrons failed the same check (1.6 eV off, no better than no change), and oxynitrides, the interface's own dipole and the other properties are unchecked.", "properties": {"barrier for holes": {"bar": "missed, with an error in a change of 0.63 eV, where 0.5 was allowed and predicting no change gives 1.03", "least_change_taken_as_resolved": "0.65 eV"}}, "failed": {"barrier for electrons": "an error in a change of 1.63 eV, against a bar of 0.50 and 1.60 for predicting no change"}}, "known_limit": "Against 12 measured cases on GaN and SiC, ten of this method's conduction edges were within about 0.8 eV, as often high as low. MgO's was about 3 eV too low, and that of an oxide of Al and Ti 1.5 eV too high. So a change in the barrier for electrons between insulators was no better than predicting none.", "caveats": ["By our own rule, a cell is partly crystallised if its cations' strongest Bragg peak is over half a perfect crystal's. Glassy ones have 0.15 to 0.4 of it, and some lie between.", "The hybrid's gaps of these glasses can miss those of real films by about 2 eV either way. Silica's is 9.9 eV against a measured 8.9 (Afanas'ev and Stesmans, 2000), and MgO's barriers on GaN are 2.3 eV for holes and 0.1 for electrons, against a measured 1.2 and 2.8 (Supardan and colleagues, 2019)."], "quench_ps": 13.8, "partly_crystallised": false, "strongest_bragg_peak_of_the_cations": 0.308, "barriers_ev": {"electrons": -0.433, "holes": 0.599}, "r2scan_gap_at_one_k_point_ev": 1.742, "largest_force_left_ev_angstrom": 0.114, "structure_from_learned_potential": {"lattice_angstrom": [[9.228, 5.328, 0.0], [-9.228, 5.328, 0.0], [0.0, 0.0, 46.033]], "sites_fractional": [["Si", 0.0041, 0.5036, 0.5953], ["Si", 0.1681, 0.8327, 0.5947], ["Si", 0.001, 0.0012, 0.5953], ["Si", 0.167, 0.3356, 0.5969], ["Si", 0.3346, 0.667, 0.5959], ["Si", 0.3319, 0.1678, 0.5956], ["Si", 0.498, 0.4999, 0.5958], ["Si", 0.667, 0.8348, 0.5948], ["Si", 0.5026, 0.0011, 0.5947], ["Si", 0.6652, 0.3339, 0.5954], ["Si", 0.8336, 0.6685, 0.595], ["Si", 0.8359, 0.1744, 0.5952], ["C", 0.1689, 0.6679, 0.5811], ["C", 0.3348, 0.0019, 0.582], ["C", 0.1663, 0.1681, 0.5826], ["C", 0.3318, 0.5003, 0.5817], ["C", 0.5011, 0.8342, 0.5819], ["C", 0.4989, 0.3332, 0.5818], ["C", 0.6667, 0.6681, 0.5818], ["C", 0.8343, 0.0033, 0.5825], ["C", 0.6675, 0.1683, 0.5814], ["C", 0.8341, 0.5011, 0.5828], ["C", 0.0014, 0.8351, 0.5817], ["C", 0.0025, 0.3367, 0.5815], ["Si", 0.1671, 0.6664, 0.5405], ["Si", 0.3337, 0.0005, 0.5407], ["Si", 0.1668, 0.1673, 0.5409], ["Si", 0.3324, 0.4998, 0.5409], ["Si", 0.5, 0.8331, 0.5406], ["Si", 0.4995, 0.3331, 0.5408], ["Si", 0.6664, 0.6668, 0.5407], ["Si", 0.8335, 0.0007, 0.5408], ["Si", 0.6668, 0.167, 0.5405], ["Si", 0.8334, 0.5, 0.541], ["Si", 0.0002, 0.8337, 0.5406], ["Si", 0.001, 0.3342, 0.5407], ["C", 0.1667, 0.5, 0.5271], ["C", 0.3333, 0.8333, 0.5271], ["C", 0.1667, 1.0, 0.5271], ["C", 0.3333, 0.3333, 0.5271], ["C", 0.5, 0.6667, 0.5271], ["C", 0.5, 0.1667, 0.5271], ["C", 0.6667, 0.5, 0.5271], ["C", 0.8333, 0.8333, 0.5271], ["C", 0.6667, 1.0, 0.5271], ["C", 0.8333, 0.3333, 0.5271], ["C", 0.0, 0.6667, 0.5271], ["C", 0.0, 0.1667, 0.5271], ["Si", 0.1667, 0.5, 0.4859], ["Si", 0.3333, 0.8333, 0.4859], ["Si", 0.1667, 1.0, 0.4859], ["Si", 0.3333, 0.3333, 0.4859], ["Si", 0.5, 0.6667, 0.4859], ["Si", 0.5, 0.1667, 0.4859], ["Si", 0.6667, 0.5, 0.4859], ["Si", 0.8333, 0.8333, 0.4859], ["Si", 0.6667, 1.0, 0.4859], ["Si", 0.8333, 0.3333, 0.4859], ["Si", 0.0, 0.6667, 0.4859], ["Si", 0.0, 0.1667, 0.4859], ["C", 0.1667, 0.6667, 0.4722], ["C", 0.3333, 0.0, 0.4722], ["C", 0.1667, 0.1667, 0.4722], ["C", 0.3333, 0.5, 0.4722], ["C", 0.5, 0.8333, 0.4722], ["C", 0.5, 0.3333, 0.4722], ["C", 0.6667, 0.6667, 0.4722], ["C", 0.8333, 0.0, 0.4722], ["C", 0.6667, 0.1667, 0.4722], ["C", 0.8333, 0.5, 0.4722], ["C", 0.0, 0.8333, 0.4722], ["C", 0.0, 0.3333, 0.4722], ["Si", 0.1667, 0.6667, 0.4312], ["Si", 0.3333, 0.0, 0.4312], ["Si", 0.1667, 0.1667, 0.4312], ["Si", 0.3333, 0.5, 0.4312], ["Si", 0.5, 0.8333, 0.4312], ["Si", 0.5, 0.3333, 0.4312], ["Si", 0.6667, 0.6667, 0.4312], ["Si", 0.8333, 0.0, 0.4312], ["Si", 0.6667, 0.1667, 0.4312], ["Si", 0.8333, 0.5, 0.4312], ["Si", 0.0, 0.8333, 0.4312], ["Si", 0.0, 0.3333, 0.4312], ["C", 1.0, 0.5, 0.4177], ["C", 0.1667, 0.8333, 0.4177], ["C", 0.0, 0.0, 0.4177], ["C", 0.1667, 0.3333, 0.4177], ["C", 0.3333, 0.6667, 0.4177], ["C", 0.3333, 0.1667, 0.4177], ["C", 0.5, 0.5, 0.4177], ["C", 0.6667, 0.8333, 0.4177], ["C", 0.5, 1.0, 0.4177], ["C", 0.6667, 0.3333, 0.4177], ["C", 0.8333, 0.6667, 0.4177], ["C", 0.8333, 0.1667, 0.4177], ["Si", 1.0, 0.5, 0.3765], ["Si", 0.1667, 0.8333, 0.3765], ["Si", 0.0, 0.0, 0.3765], ["Si", 0.1667, 0.3333, 0.3765], ["Si", 0.3333, 0.6667, 0.3765], ["Si", 0.3333, 0.1667, 0.3765], ["Si", 0.5, 0.5, 0.3765], ["Si", 0.6667, 0.8333, 0.3765], ["Si", 0.5, 1.0, 0.3765], ["Si", 0.6667, 0.3333, 0.3765], ["Si", 0.8333, 0.6667, 0.3765], ["Si", 0.8333, 0.1667, 0.3765], ["C", 0.1667, 0.6667, 0.3628], ["C", 0.3333, 0.0, 0.3628], ["C", 0.1667, 0.1667, 0.3628], ["C", 0.3333, 0.5, 0.3628], ["C", 0.5, 0.8333, 0.3628], ["C", 0.5, 0.3333, 0.3628], ["C", 0.6667, 0.6667, 0.3628], ["C", 0.8333, 0.0, 0.3628], ["C", 0.6667, 0.1667, 0.3628], ["C", 0.8333, 0.5, 0.3628], ["C", 0.0, 0.8333, 0.3628], ["C", 0.0, 0.3333, 0.3628], ["H", 0.1667, 0.6667, 0.3396], ["H", 0.3333, 0.0, 0.3396], ["H", 0.1667, 0.1667, 0.3396], ["H", 0.3333, 0.5, 0.3396], ["H", 0.5, 0.8333, 0.3396], ["H", 0.5, 0.3333, 0.3396], ["H", 0.6667, 0.6667, 0.3396], ["H", 0.8333, 0.0, 0.3396], ["H", 0.6667, 0.1667, 0.3396], ["H", 0.8333, 0.5, 0.3396], ["H", 0.0, 0.8333, 0.3396], ["H", 0.0, 0.3333, 0.3396], ["Si", 0.9947, 0.5001, 0.9996], ["Si", 0.161, 0.8319, 0.9996], ["Si", 0.9979, 0.9988, 0.0007], ["Si", 0.1664, 0.3311, 0.9987], ["Si", 0.334, 0.6753, 0.9988], ["Si", 0.334, 0.1698, 0.9978], ["Si", 0.4995, 0.5039, 0.9999], ["Si", 0.6637, 0.8364, 0.0006], ["Si", 0.5017, 0.0056, 0.0004], ["Si", 0.6639, 0.335, 0.9997], ["Si", 0.8289, 0.669, 0.9995], ["Si", 0.8343, 0.1699, 0.0005], ["C", 0.1639, 0.6668, 0.0127], ["C", 0.3312, 0.0009, 0.0124], ["C", 0.1665, 0.1658, 0.0132], ["C", 0.3311, 0.5033, 0.012], ["C", 0.4996, 0.8378, 0.0141], ["C", 0.4981, 0.3355, 0.0132], ["C", 0.6648, 0.6702, 0.0139], ["C", 0.8324, 0.0022, 0.0135], ["C", 0.6682, 0.1704, 0.014], ["C", 0.8298, 0.5023, 0.0134], ["C", 0.9968, 0.8329, 0.014], ["C", 0.0011, 0.3354, 0.013], ["Si", 0.1662, 0.6666, 0.0542], ["Si", 0.3327, 0.0003, 0.0541], ["Si", 0.1671, 0.1665, 0.0543], ["Si", 0.3327, 0.5006, 0.0539], ["Si", 0.4998, 0.834, 0.0548], ["Si", 0.4995, 0.3335, 0.0543], ["Si", 0.6664, 0.6671, 0.0547], ["Si", 0.8332, 0.0004, 0.0548], ["Si", 0.6671, 0.1674, 0.0548], ["Si", 0.8325, 0.5005, 0.0544], ["Si", 0.9995, 0.8331, 0.0548], ["Si", 0.0004, 0.3337, 0.0544], ["C", 0.1667, 0.5, 0.0683], ["C", 0.3333, 0.8333, 0.0683], ["C", 0.1667, 1.0, 0.0683], ["C", 0.3333, 0.3333, 0.0683], ["C", 0.5, 0.6667, 0.0683], ["C", 0.5, 0.1667, 0.0683], ["C", 0.6667, 0.5, 0.0683], ["C", 0.8333, 0.8333, 0.0683], ["C", 0.6667, 1.0, 0.0683], ["C", 0.8333, 0.3333, 0.0683], ["C", 0.0, 0.6667, 0.0683], ["C", 0.0, 0.1667, 0.0683], ["Si", 0.1667, 0.5, 0.1094], ["Si", 0.3333, 0.8333, 0.1094], ["Si", 0.1667, 1.0, 0.1094], ["Si", 0.3333, 0.3333, 0.1094], ["Si", 0.5, 0.6667, 0.1094], ["Si", 0.5, 0.1667, 0.1094], ["Si", 0.6667, 0.5, 0.1094], ["Si", 0.8333, 0.8333, 0.1094], ["Si", 0.6667, 1.0, 0.1094], ["Si", 0.8333, 0.3333, 0.1094], ["Si", 0.0, 0.6667, 0.1094], ["Si", 0.0, 0.1667, 0.1094], ["C", 0.1667, 0.6667, 0.1231], ["C", 0.3333, 0.0, 0.1231], ["C", 0.1667, 0.1667, 0.1231], ["C", 0.3333, 0.5, 0.1231], ["C", 0.5, 0.8333, 0.1231], ["C", 0.5, 0.3333, 0.1231], ["C", 0.6667, 0.6667, 0.1231], ["C", 0.8333, 0.0, 0.1231], ["C", 0.6667, 0.1667, 0.1231], ["C", 0.8333, 0.5, 0.1231], ["C", 0.0, 0.8333, 0.1231], ["C", 0.0, 0.3333, 0.1231], ["Si", 0.1667, 0.6667, 0.1641], ["Si", 0.3333, 0.0, 0.1641], ["Si", 0.1667, 0.1667, 0.1641], ["Si", 0.3333, 0.5, 0.1641], ["Si", 0.5, 0.8333, 0.1641], ["Si", 0.5, 0.3333, 0.1641], ["Si", 0.6667, 0.6667, 0.1641], ["Si", 0.8333, 0.0, 0.1641], ["Si", 0.6667, 0.1667, 0.1641], ["Si", 0.8333, 0.5, 0.1641], ["Si", 0.0, 0.8333, 0.1641], ["Si", 0.0, 0.3333, 0.1641], ["C", 1.0, 0.5, 0.1776], ["C", 0.1667, 0.8333, 0.1776], ["C", 0.0, 0.0, 0.1776], ["C", 0.1667, 0.3333, 0.1776], ["C", 0.3333, 0.6667, 0.1776], ["C", 0.3333, 0.1667, 0.1776], ["C", 0.5, 0.5, 0.1776], ["C", 0.6667, 0.8333, 0.1776], ["C", 0.5, 1.0, 0.1776], ["C", 0.6667, 0.3333, 0.1776], ["C", 0.8333, 0.6667, 0.1776], ["C", 0.8333, 0.1667, 0.1776], ["Si", 1.0, 0.5, 0.2188], ["Si", 0.1667, 0.8333, 0.2188], ["Si", 0.0, 0.0, 0.2188], ["Si", 0.1667, 0.3333, 0.2188], ["Si", 0.3333, 0.6667, 0.2188], ["Si", 0.3333, 0.1667, 0.2188], ["Si", 0.5, 0.5, 0.2188], ["Si", 0.6667, 0.8333, 0.2188], ["Si", 0.5, 1.0, 0.2188], ["Si", 0.6667, 0.3333, 0.2188], ["Si", 0.8333, 0.6667, 0.2188], ["Si", 0.8333, 0.1667, 0.2188], ["C", 0.1667, 0.6667, 0.2325], ["C", 0.3333, 0.0, 0.2325], ["C", 0.1667, 0.1667, 0.2325], ["C", 0.3333, 0.5, 0.2325], ["C", 0.5, 0.8333, 0.2325], ["C", 0.5, 0.3333, 0.2325], ["C", 0.6667, 0.6667, 0.2325], ["C", 0.8333, 0.0, 0.2325], ["C", 0.6667, 0.1667, 0.2325], ["C", 0.8333, 0.5, 0.2325], ["C", 0.0, 0.8333, 0.2325], ["C", 0.0, 0.3333, 0.2325], ["H", 0.1667, 0.6667, 0.2557], ["H", 0.3333, 0.0, 0.2557], ["H", 0.1667, 0.1667, 0.2557], ["H", 0.3333, 0.5, 0.2557], ["H", 0.5, 0.8333, 0.2557], ["H", 0.5, 0.3333, 0.2557], ["H", 0.6667, 0.6667, 0.2557], ["H", 0.8333, 0.0, 0.2557], ["H", 0.6667, 0.1667, 0.2557], ["H", 0.8333, 0.5, 0.2557], ["H", 0.0, 0.8333, 0.2557], ["H", 0.0, 0.3333, 0.2557], ["N", 0.2656, 0.4668, 0.7895], ["N", 0.6421, 0.5412, 0.9033], ["Nb", 0.028, 0.9844, 0.8332], ["Nb", 0.524, 0.8355, 0.6635], ["O", 0.8844, 0.8982, 0.7962], ["Nb", 0.4812, 0.8512, 0.9345], ["O", 0.1665, 0.3082, 0.9636], ["O", 0.9484, 0.6895, 0.9049], ["N", 0.4812, 0.3787, 0.7988], ["N", 0.049, 0.8947, 0.7473], ["O", 0.1429, 0.0053, 0.6851], ["O", 0.5086, 0.1564, 0.685], ["O", 0.7513, 0.617, 0.7813], ["O", 0.6516, 0.3188, 0.6309], ["Ti", 0.3604, 0.5003, 0.6562], ["O", 0.8429, 0.1722, 0.9637], ["O", 0.6747, 0.8438, 0.6318], ["N", 0.483, 0.4969, 0.632], ["O", 0.7157, 0.3291, 0.8037], ["N", 0.9121, 0.6279, 0.8439], ["Ti", 0.2659, 0.9977, 0.8888], ["Nb", 0.8449, 0.0164, 0.9354], ["O", 0.3388, 0.37, 0.8497], ["Nb", 0.6225, 0.6493, 0.9338], ["Nb", 0.0005, 0.8183, 0.936], ["O", 0.6481, 0.1361, 0.739], ["N", 0.4035, 0.1976, 0.9003], ["O", 0.9507, 0.304, 0.7851], ["Nb", 0.1078, 0.7198, 0.8324], ["O", 0.632, 0.5263, 0.8502], ["Nb", 0.845, 0.3362, 0.9365], ["N", 0.3474, 0.1826, 0.9602], ["O", 0.3068, 0.3284, 0.6816], ["O", 0.1448, 0.5685, 0.8263], ["O", 0.836, 0.6843, 0.6307], ["Nb", 0.0122, 0.8315, 0.7064], ["Nb", 0.894, 0.086, 0.7852], ["O", 0.4942, 0.6691, 0.6799], ["O", 0.6595, 0.8441, 0.9644], ["O", 0.9961, 0.994, 0.6318], ["Ti", 0.4974, 0.1641, 0.6489], ["O", 0.6813, 0.9989, 0.9187], ["Nb", 0.9502, 0.7643, 0.7779], ["Nb", 0.2844, 0.3271, 0.8093], ["O", 0.3309, 0.0276, 0.7317], ["N", 0.6471, 0.9802, 0.6909], ["Nb", 0.9878, 0.335, 0.6589], ["O", 0.8634, 0.8555, 0.8595], ["Nb", 0.4731, 0.982, 0.7173], ["O", 0.1121, 0.5217, 0.743], ["O", 0.9551, 0.401, 0.9071], ["O", 0.9713, 0.4845, 0.9645], ["Nb", 0.2195, 0.2147, 0.9326], ["Nb", 0.2614, 0.0247, 0.7705], ["Nb", 0.6316, 0.1497, 0.7824], ["O", 0.0409, 0.6478, 0.7862], ["Ti", 0.4944, 0.1601, 0.936], ["N", 0.0595, 0.1592, 0.8172], ["Nb", 0.1034, 0.4884, 0.7862], ["N", 0.8468, 0.811, 0.6886], ["O", 0.1334, 0.8179, 0.9643], ["N", 0.8811, 0.3384, 0.6961], ["O", 0.9848, 0.9867, 0.9647], ["O", 0.5132, 0.0203, 0.9647], ["N", 0.3164, 0.3884, 0.9108], ["N", 0.1608, 0.3282, 0.6349], ["O", 0.5102, 0.006, 0.631], ["O", 0.818, 0.8314, 0.9205], ["Nb", 0.4466, 0.387, 0.8847], ["O", 0.6593, 0.3219, 0.9643], ["O", 0.0746, 0.7081, 0.6858], ["O", 0.2419, 0.1814, 0.7752], ["N", 0.7091, 0.0389, 0.797], ["O", 0.5113, 0.5208, 0.9646], ["O", 0.0058, 0.1479, 0.9167], ["O", 0.1702, 0.8191, 0.63], ["O", 0.1844, 0.0552, 0.8585], ["O", 0.1472, 0.52, 0.6785], ["O", 0.6662, 0.2448, 0.9158], ["O", 0.3588, 0.8453, 0.679], ["Nb", 0.8249, 0.1331, 0.7104], ["Ti", 0.8347, 0.8297, 0.6504], ["N", 0.1369, 0.9911, 0.9168], ["O", 0.2221, 0.8328, 0.8632], ["N", 0.434, 0.0553, 0.7891], ["Nb", 0.6634, 0.4733, 0.8109], ["Nb", 0.0126, 0.5314, 0.7117], ["Nb", 0.1579, 0.1716, 0.6649], ["O", 0.394, 0.9512, 0.915], ["O", 0.0203, 0.5093, 0.6311], ["O", 0.3263, 0.1579, 0.6322], ["N", 0.1192, 0.8936, 0.8066], ["Nb", 0.811, 0.6687, 0.873], ["N", 0.503, 0.7098, 0.9152], ["O", 0.3518, 0.7163, 0.964], ["N", 0.3414, 0.6747, 0.6336], ["Ti", 0.199, 0.7007, 0.6547], ["O", 0.8487, 0.2031, 0.6305], ["O", 0.9194, 0.6235, 0.7288], ["N", 0.9855, 0.1684, 0.6807], ["N", 0.8933, 0.0895, 0.7429], ["O", 0.4255, 0.8299, 0.7377], ["O", 0.8231, 0.6807, 0.9638]]}, "structure_after_r2scan": {"lattice_angstrom": [[9.228, 5.328, 0.0], [-9.228, 5.328, 0.0], [0.0, 0.0, 46.033]], "sites_fractional": [["Si", 0.0039, 0.5015, 0.5957], ["Si", 0.1677, 0.8298, 0.5955], ["Si", 0.0022, 0.9999, 0.5951], ["Si", 0.1677, 0.3344, 0.5964], ["Si", 0.3348, 0.6654, 0.596], ["Si", 0.3332, 0.1667, 0.5955], ["Si", 0.4995, 0.499, 0.5958], ["Si", 0.6691, 0.8341, 0.5949], ["Si", 0.5031, 0.9996, 0.5949], ["Si", 0.6649, 0.3315, 0.5959], ["Si", 0.834, 0.6674, 0.5952], ["Si", 0.8364, 0.1727, 0.5953], ["C", 0.1688, 0.6662, 0.5814], ["C", 0.3345, 0.9995, 0.5825], ["C", 0.1674, 0.1669, 0.5824], ["C", 0.333, 0.4995, 0.5816], ["C", 0.502, 0.833, 0.5821], ["C", 0.4999, 0.3323, 0.5817], ["C", 0.6679, 0.6673, 0.5818], ["C", 0.8356, 0.0026, 0.5825], ["C", 0.668, 0.1669, 0.5816], ["C", 0.8341, 0.4995, 0.5832], ["C", 0.0023, 0.8335, 0.5819], ["C", 0.0027, 0.3355, 0.5815], ["Si", 0.167, 0.6661, 0.5407], ["Si", 0.3334, 0.9999, 0.5409], ["Si", 0.1669, 0.167, 0.5409], ["Si", 0.3326, 0.4997, 0.5409], ["Si", 0.5002, 0.8329, 0.5407], ["Si", 0.4997, 0.333, 0.5409], ["Si", 0.6665, 0.6666, 0.5408], ["Si", 0.8337, 0.0006, 0.5409], ["Si", 0.6668, 0.1668, 0.5407], ["Si", 0.8333, 0.4997, 0.5412], ["Si", 0.0005, 0.8333, 0.5407], ["Si", 0.001, 0.3341, 0.5407], ["C", 0.1667, 0.5, 0.5271], ["C", 0.3333, 0.8333, 0.5271], ["C", 0.1667, 1.0, 0.5271], ["C", 0.3333, 0.3333, 0.5271], ["C", 0.5, 0.6667, 0.5271], ["C", 0.5, 0.1667, 0.5271], ["C", 0.6667, 0.5, 0.5271], ["C", 0.8333, 0.8333, 0.5271], ["C", 0.6667, 1.0, 0.5271], ["C", 0.8333, 0.3333, 0.5271], ["C", 0.0, 0.6667, 0.5271], ["C", 0.0, 0.1667, 0.5271], ["Si", 0.1667, 0.5, 0.4859], ["Si", 0.3333, 0.8333, 0.4859], ["Si", 0.1667, 1.0, 0.4859], ["Si", 0.3333, 0.3333, 0.4859], ["Si", 0.5, 0.6667, 0.4859], ["Si", 0.5, 0.1667, 0.4859], ["Si", 0.6667, 0.5, 0.4859], ["Si", 0.8333, 0.8333, 0.4859], ["Si", 0.6667, 1.0, 0.4859], ["Si", 0.8333, 0.3333, 0.4859], ["Si", 0.0, 0.6667, 0.4859], ["Si", 0.0, 0.1667, 0.4859], ["C", 0.1667, 0.6667, 0.4722], ["C", 0.3333, 0.0, 0.4722], ["C", 0.1667, 0.1667, 0.4722], ["C", 0.3333, 0.5, 0.4722], ["C", 0.5, 0.8333, 0.4722], ["C", 0.5, 0.3333, 0.4722], ["C", 0.6667, 0.6667, 0.4722], ["C", 0.8333, 0.0, 0.4722], ["C", 0.6667, 0.1667, 0.4722], ["C", 0.8333, 0.5, 0.4722], ["C", 0.0, 0.8333, 0.4722], ["C", 0.0, 0.3333, 0.4722], ["Si", 0.1667, 0.6667, 0.4312], ["Si", 0.3333, 0.0, 0.4312], ["Si", 0.1667, 0.1667, 0.4312], ["Si", 0.3333, 0.5, 0.4312], ["Si", 0.5, 0.8333, 0.4312], ["Si", 0.5, 0.3333, 0.4312], ["Si", 0.6667, 0.6667, 0.4312], ["Si", 0.8333, 0.0, 0.4312], ["Si", 0.6667, 0.1667, 0.4312], ["Si", 0.8333, 0.5, 0.4312], ["Si", 0.0, 0.8333, 0.4312], ["Si", 0.0, 0.3333, 0.4312], ["C", 1.0, 0.5, 0.4177], ["C", 0.1667, 0.8333, 0.4177], ["C", 0.0, 0.0, 0.4177], ["C", 0.1667, 0.3333, 0.4177], ["C", 0.3333, 0.6667, 0.4177], ["C", 0.3333, 0.1667, 0.4177], ["C", 0.5, 0.5, 0.4177], ["C", 0.6667, 0.8333, 0.4177], ["C", 0.5, 1.0, 0.4177], ["C", 0.6667, 0.3333, 0.4177], ["C", 0.8333, 0.6667, 0.4177], ["C", 0.8333, 0.1667, 0.4177], ["Si", 1.0, 0.5, 0.3765], ["Si", 0.1667, 0.8333, 0.3765], ["Si", 0.0, 0.0, 0.3765], ["Si", 0.1667, 0.3333, 0.3765], ["Si", 0.3333, 0.6667, 0.3765], ["Si", 0.3333, 0.1667, 0.3765], ["Si", 0.5, 0.5, 0.3765], ["Si", 0.6667, 0.8333, 0.3765], ["Si", 0.5, 1.0, 0.3765], ["Si", 0.6667, 0.3333, 0.3765], ["Si", 0.8333, 0.6667, 0.3765], ["Si", 0.8333, 0.1667, 0.3765], ["C", 0.1667, 0.6667, 0.3628], ["C", 0.3333, 0.0, 0.3628], ["C", 0.1667, 0.1667, 0.3628], ["C", 0.3333, 0.5, 0.3628], ["C", 0.5, 0.8333, 0.3628], ["C", 0.5, 0.3333, 0.3628], ["C", 0.6667, 0.6667, 0.3628], ["C", 0.8333, 0.0, 0.3628], ["C", 0.6667, 0.1667, 0.3628], ["C", 0.8333, 0.5, 0.3628], ["C", 0.0, 0.8333, 0.3628], ["C", 0.0, 0.3333, 0.3628], ["H", 0.1667, 0.6667, 0.3396], ["H", 0.3333, 0.0, 0.3396], ["H", 0.1667, 0.1667, 0.3396], ["H", 0.3333, 0.5, 0.3396], ["H", 0.5, 0.8333, 0.3396], ["H", 0.5, 0.3333, 0.3396], ["H", 0.6667, 0.6667, 0.3396], ["H", 0.8333, 0.0, 0.3396], ["H", 0.6667, 0.1667, 0.3396], ["H", 0.8333, 0.5, 0.3396], ["H", 0.0, 0.8333, 0.3396], ["H", 0.0, 0.3333, 0.3396], ["Si", 0.9942, 0.497, 0.9995], ["Si", 0.1607, 0.829, 0.0], ["Si", 0.9976, 0.9957, 0.0007], ["Si", 0.1669, 0.3273, 0.998], ["Si", 0.3333, 0.6716, 0.999], ["Si", 0.3334, 0.1665, 0.9982], ["Si", 0.4995, 0.5013, 0.0], ["Si", 0.6633, 0.8334, 0.0006], ["Si", 0.5011, 0.0023, 0.0007], ["Si", 0.6629, 0.3318, 0.0], ["Si", 0.8286, 0.6659, 0.0001], ["Si", 0.8342, 0.167, 0.0005], ["C", 0.1634, 0.6639, 0.0128], ["C", 0.331, 0.9981, 0.0125], ["C", 0.1657, 0.1628, 0.0132], ["C", 0.3307, 0.5003, 0.0118], ["C", 0.4992, 0.835, 0.0141], ["C", 0.4976, 0.3332, 0.0133], ["C", 0.6645, 0.6678, 0.014], ["C", 0.8322, 0.9996, 0.0134], ["C", 0.6679, 0.1675, 0.014], ["C", 0.8296, 0.4995, 0.0134], ["C", 0.9967, 0.8306, 0.0142], ["C", 0.0016, 0.3329, 0.0127], ["Si", 0.166, 0.6658, 0.0542], ["Si", 0.3325, 0.9997, 0.0542], ["Si", 0.1669, 0.1659, 0.0543], ["Si", 0.3323, 0.4998, 0.0538], ["Si", 0.4998, 0.8335, 0.0548], ["Si", 0.4993, 0.3332, 0.0544], ["Si", 0.6663, 0.6668, 0.0548], ["Si", 0.8331, 1.0, 0.0547], ["Si", 0.6672, 0.1669, 0.0548], ["Si", 0.8324, 0.5, 0.0545], ["Si", 0.9994, 0.8327, 0.0549], ["Si", 0.0007, 0.3333, 0.0542], ["C", 0.1667, 0.5, 0.0683], ["C", 0.3333, 0.8333, 0.0683], ["C", 0.1667, 1.0, 0.0683], ["C", 0.3333, 0.3333, 0.0683], ["C", 0.5, 0.6667, 0.0683], ["C", 0.5, 0.1667, 0.0683], ["C", 0.6667, 0.5, 0.0683], ["C", 0.8333, 0.8333, 0.0683], ["C", 0.6667, 1.0, 0.0683], ["C", 0.8333, 0.3333, 0.0683], ["C", 0.0, 0.6667, 0.0683], ["C", 0.0, 0.1667, 0.0683], ["Si", 0.1667, 0.5, 0.1094], ["Si", 0.3333, 0.8333, 0.1094], ["Si", 0.1667, 1.0, 0.1094], ["Si", 0.3333, 0.3333, 0.1094], ["Si", 0.5, 0.6667, 0.1094], ["Si", 0.5, 0.1667, 0.1094], ["Si", 0.6667, 0.5, 0.1094], ["Si", 0.8333, 0.8333, 0.1094], ["Si", 0.6667, 1.0, 0.1094], ["Si", 0.8333, 0.3333, 0.1094], ["Si", 0.0, 0.6667, 0.1094], ["Si", 0.0, 0.1667, 0.1094], ["C", 0.1667, 0.6667, 0.1231], ["C", 0.3333, 0.0, 0.1231], ["C", 0.1667, 0.1667, 0.1231], ["C", 0.3333, 0.5, 0.1231], ["C", 0.5, 0.8333, 0.1231], ["C", 0.5, 0.3333, 0.1231], ["C", 0.6667, 0.6667, 0.1231], ["C", 0.8333, 0.0, 0.1231], ["C", 0.6667, 0.1667, 0.1231], ["C", 0.8333, 0.5, 0.1231], ["C", 0.0, 0.8333, 0.1231], ["C", 0.0, 0.3333, 0.1231], ["Si", 0.1667, 0.6667, 0.1641], ["Si", 0.3333, 0.0, 0.1641], ["Si", 0.1667, 0.1667, 0.1641], ["Si", 0.3333, 0.5, 0.1641], ["Si", 0.5, 0.8333, 0.1641], ["Si", 0.5, 0.3333, 0.1641], ["Si", 0.6667, 0.6667, 0.1641], ["Si", 0.8333, 0.0, 0.1641], ["Si", 0.6667, 0.1667, 0.1641], ["Si", 0.8333, 0.5, 0.1641], ["Si", 0.0, 0.8333, 0.1641], ["Si", 0.0, 0.3333, 0.1641], ["C", 1.0, 0.5, 0.1776], ["C", 0.1667, 0.8333, 0.1776], ["C", 0.0, 0.0, 0.1776], ["C", 0.1667, 0.3333, 0.1776], ["C", 0.3333, 0.6667, 0.1776], ["C", 0.3333, 0.1667, 0.1776], ["C", 0.5, 0.5, 0.1776], ["C", 0.6667, 0.8333, 0.1776], ["C", 0.5, 1.0, 0.1776], ["C", 0.6667, 0.3333, 0.1776], ["C", 0.8333, 0.6667, 0.1776], ["C", 0.8333, 0.1667, 0.1776], ["Si", 1.0, 0.5, 0.2188], ["Si", 0.1667, 0.8333, 0.2188], ["Si", 0.0, 0.0, 0.2188], ["Si", 0.1667, 0.3333, 0.2188], ["Si", 0.3333, 0.6667, 0.2188], ["Si", 0.3333, 0.1667, 0.2188], ["Si", 0.5, 0.5, 0.2188], ["Si", 0.6667, 0.8333, 0.2188], ["Si", 0.5, 1.0, 0.2188], ["Si", 0.6667, 0.3333, 0.2188], ["Si", 0.8333, 0.6667, 0.2188], ["Si", 0.8333, 0.1667, 0.2188], ["C", 0.1667, 0.6667, 0.2325], ["C", 0.3333, 0.0, 0.2325], ["C", 0.1667, 0.1667, 0.2325], ["C", 0.3333, 0.5, 0.2325], ["C", 0.5, 0.8333, 0.2325], ["C", 0.5, 0.3333, 0.2325], ["C", 0.6667, 0.6667, 0.2325], ["C", 0.8333, 0.0, 0.2325], ["C", 0.6667, 0.1667, 0.2325], ["C", 0.8333, 0.5, 0.2325], ["C", 0.0, 0.8333, 0.2325], ["C", 0.0, 0.3333, 0.2325], ["H", 0.1667, 0.6667, 0.2557], ["H", 0.3333, 0.0, 0.2557], ["H", 0.1667, 0.1667, 0.2557], ["H", 0.3333, 0.5, 0.2557], ["H", 0.5, 0.8333, 0.2557], ["H", 0.5, 0.3333, 0.2557], ["H", 0.6667, 0.6667, 0.2557], ["H", 0.8333, 0.0, 0.2557], ["H", 0.6667, 0.1667, 0.2557], ["H", 0.8333, 0.5, 0.2557], ["H", 0.0, 0.8333, 0.2557], ["H", 0.0, 0.3333, 0.2557], ["N", 0.2723, 0.4268, 0.7896], ["N", 0.6411, 0.5279, 0.9042], ["Nb", 0.0302, 0.9446, 0.8316], ["Nb", 0.5285, 0.8345, 0.6624], ["O", 0.8906, 0.8603, 0.7946], ["Nb", 0.4824, 0.8425, 0.9349], ["O", 0.169, 0.2992, 0.9632], ["O", 0.9441, 0.6665, 0.9069], ["N", 0.4818, 0.3297, 0.8028], ["N", 0.0452, 0.8577, 0.7471], ["O", 0.1777, 0.0235, 0.6827], ["O", 0.5118, 0.147, 0.6858], ["O", 0.7506, 0.5757, 0.7849], ["O", 0.6493, 0.3133, 0.6314], ["Ti", 0.3679, 0.5018, 0.6561], ["O", 0.8424, 0.1672, 0.9636], ["O", 0.679, 0.8427, 0.6317], ["N", 0.489, 0.4964, 0.6321], ["O", 0.7182, 0.2824, 0.8054], ["N", 0.9144, 0.5866, 0.8456], ["Ti", 0.2641, 0.9779, 0.8888], ["Nb", 0.8469, 0.0092, 0.9353], ["O", 0.3361, 0.346, 0.8499], ["Nb", 0.6231, 0.6413, 0.9338], ["Nb", 0.9969, 0.8049, 0.9365], ["O", 0.6606, 0.1216, 0.738], ["N", 0.3945, 0.1826, 0.901], ["O", 0.9576, 0.2688, 0.7851], ["Nb", 0.1101, 0.6815, 0.833], ["O", 0.6336, 0.484, 0.8518], ["Nb", 0.8422, 0.3281, 0.9375], ["N", 0.3457, 0.1736, 0.9604], ["O", 0.3124, 0.3344, 0.6816], ["O", 0.1556, 0.5356, 0.8264], ["O", 0.8377, 0.6837, 0.6309], ["Nb", 0.0583, 0.8576, 0.705], ["Nb", 0.8993, 0.0473, 0.7836], ["O", 0.5029, 0.6692, 0.6788], ["O", 0.659, 0.8392, 0.9644], ["O", 0.0001, 0.9931, 0.6316], ["Ti", 0.4973, 0.1588, 0.6498], ["O", 0.6835, 0.9945, 0.919], ["Nb", 0.947, 0.7134, 0.7759], ["Nb", 0.284, 0.2864, 0.8105], ["O", 0.3019, 0.9679, 0.7286], ["N", 0.6561, 0.973, 0.6896], ["Nb", 0.9878, 0.3302, 0.6592], ["O", 0.8695, 0.8206, 0.859], ["Nb", 0.4783, 0.9676, 0.7178], ["O", 0.1237, 0.4932, 0.7433], ["O", 0.9525, 0.3766, 0.9081], ["O", 0.9706, 0.4809, 0.9643], ["Nb", 0.2232, 0.2049, 0.9314], ["Nb", 0.2582, 0.9796, 0.7703], ["Nb", 0.6403, 0.1142, 0.7812], ["O", 0.046, 0.6079, 0.7875], ["Ti", 0.4955, 0.1526, 0.9373], ["N", 0.0575, 0.1193, 0.8165], ["Nb", 0.1112, 0.4518, 0.7863], ["N", 0.8821, 0.8171, 0.6884], ["O", 0.1325, 0.8125, 0.9646], ["N", 0.8847, 0.3258, 0.6965], ["O", 0.9832, 0.9785, 0.9647], ["O", 0.512, 0.0148, 0.9648], ["N", 0.3207, 0.3841, 0.911], ["N", 0.1659, 0.3292, 0.6344], ["O", 0.5087, 0.0018, 0.6312], ["O", 0.818, 0.8233, 0.9208], ["Nb", 0.4461, 0.3712, 0.8851], ["O", 0.6555, 0.3157, 0.9647], ["O", 0.0796, 0.6971, 0.691], ["O", 0.2504, 0.1411, 0.776], ["N", 0.7143, 0.0001, 0.7953], ["O", 0.5114, 0.5156, 0.9647], ["O", 0.0097, 0.1372, 0.9167], ["O", 0.1672, 0.8102, 0.6311], ["O", 0.194, 0.0299, 0.8555], ["O", 0.1482, 0.5104, 0.6782], ["O", 0.663, 0.2407, 0.9161], ["O", 0.362, 0.8376, 0.6791], ["Nb", 0.8344, 0.1195, 0.7098], ["Ti", 0.8441, 0.8311, 0.651], ["N", 0.1316, 0.9731, 0.9157], ["O", 0.2148, 0.8017, 0.8638], ["N", 0.439, 0.0122, 0.7847], ["Nb", 0.6663, 0.4271, 0.8132], ["Nb", 0.0142, 0.514, 0.7151], ["Nb", 0.1685, 0.1801, 0.6631], ["O", 0.3939, 0.942, 0.915], ["O", 0.0202, 0.5052, 0.6317], ["O", 0.3288, 0.1586, 0.632], ["N", 0.1218, 0.8513, 0.8056], ["Nb", 0.8132, 0.6346, 0.8734], ["N", 0.5046, 0.7038, 0.9155], ["O", 0.3509, 0.7094, 0.9641], ["N", 0.3389, 0.6682, 0.6338], ["Ti", 0.1982, 0.6907, 0.6555], ["O", 0.8489, 0.1995, 0.6307], ["O", 0.9128, 0.5708, 0.7382], ["N", 0.993, 0.1634, 0.6799], ["N", 0.9026, 0.0664, 0.7415], ["O", 0.4494, 0.8164, 0.7363], ["O", 0.8217, 0.6745, 0.9643]]}, "definitions": "The barrier for holes is the channel's valence edge less the insulator's, and that for electrons is the insulator's conduction edge less the channel's. By our own rule, the glass's valence edge passes over one filled level for every 20 anions, which in oxides usually puts it 0.2 to 0.7 eV under the highest, and with nitrogen can put it further. Its conduction edge passes over up to as many empty levels that are spread over fewer than ten atoms.", "run_times": ["r²SCAN and HSE06 on the channel's crystal (8 atoms): 8 s on 16 vCPUs (Intel Xeon).", "melt, quench and vibrations of the glass with PET-MAD, 6 runs (108 atoms): 1,776 to 2,561 s each on 4 vCPUs (AMD EPYC).", "r²SCAN relaxation of the glass in the DFT code, 6 runs (108 atoms): 323 to 828 s each on 16 vCPUs (AMD EPYC, Intel Xeon).", "levels of the glass in the DFT code, once with HSE06 and twice with dielectric-dependent PBE0, 6 runs (108 atoms): 429 to 941 s each on 16 vCPUs (AMD EPYC, Intel Xeon).", "melt and quench of the insulator on the channel with PET-MAD, 10 runs (271 atoms): 695 to 1,587 s each on 16 vCPUs (AMD EPYC, Intel Xeon).", "r²SCAN relaxation of the stack in the DFT code, 10 runs (367 atoms): 182 to 690 s each on 16 vCPUs (AMD EPYC, Intel Xeon)."]}